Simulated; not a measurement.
{"series": "Core levels of the products of the adsorption of XeF2 on the close-packed faces of bare metals", "what_changes": "the metal", "about": "These values are gathered from the members' own records, and the series may have further members that aren't given here. A pair of members is compared in the methods that have both. The methods disagree on it if two put it in opposite orders, each by more than any stated margin, and it's otherwise too close to tell if one is within that margin. Signs are counted likewise. A percentage is null where the mean size is within the margin. Agreement between methods doesn't show that they're right.", "quantities": [{"quantity": "F 1s binding energy from the Fermi level, in eV", "methods_and_checks": ["Plane-wave PAW DFT in VASP 6.6.1, as the difference of total energies with and without a core hole, corrected on a surface for the hole's periodic images. Each functional takes the same structure, which r²SCAN+rVV10 in our DFT code relaxed, mostly from a learned potential's proposal. Each element's binding energies are tied to one measured line, so the functionals' agreement on their size shows little, and it's their changes between members that test them. The runs have a frozen core, and on our test molecules r²SCAN's 2p shifts of Al, Si, P and S were on average 6 to 7% larger than all-electron PySCF's, by up to 0.6 eV, and some metals' were off by as large a share or more. A small shift whose initial- and final-state parts nearly cancel can be off by a larger one. A member with unlike atoms of an element gives the sort that its note names. Unless the quantity names an element, that atom can be of another element from one member to the next, as the one that binds comes first. Outside metals each face has its own zero, its vacuum level, so a change of binding energy between faces includes that of their potentials, and spectra wouldn't show it as it stands. Members can differ in their site and coverage, and their own records have the known errors."], "members": [{"member": "bare Al(111)", "note": "1s of F, bonded to Al of the surface; its sort is unchecked against measurements", "r²SCAN": 683.82, "RPBE": 683.79, "PBEsol": 683.91}, {"member": "bare Co(0001)", "note": "1s of F, bonded to 3 Co of the surface; its sort is unchecked against measurements", "r²SCAN": 683.78, "RPBE": 683.76, "PBEsol": 683.86}, {"member": "bare Cu(111)", "note": "1s of F, bonded to 3 Cu of the surface; its sort is unchecked against measurements", "r²SCAN": 683.06, "RPBE": 683.08, "PBEsol": 683.15}, {"member": "bare Mo(110)", "note": "1s of F, bonded to 3 Mo of the surface; its sort is unchecked against measurements", "r²SCAN": 684.69, "RPBE": 684.63, "PBEsol": 684.76}, {"member": "bare Ru(0001)", "note": "1s of F, bonded to 3 Ru of the surface; its sort is unchecked against measurements", "r²SCAN": 683.15, "RPBE": 683.17, "PBEsol": 683.29}, {"member": "bare Rh(111)", "note": "1s of F, bonded to 3 Rh of the surface; its sort is unchecked against measurements", "r²SCAN": 682.73, "RPBE": 682.75, "PBEsol": 682.88}, {"member": "bare Pd(111)", "note": "1s of F, bonded to 3 Pd of the surface; its sort is unchecked against measurements", "r²SCAN": 682.04, "RPBE": 682.08, "PBEsol": 682.17}, {"member": "bare Ta(110)", "note": "1s of F, bonded to 3 Ta of the surface; its sort is unchecked against measurements", "r²SCAN": 685.4, "RPBE": 685.33, "PBEsol": 685.44}, {"member": "bare W(110)", "note": "1s of F, bonded to 2 W of the surface; its sort is unchecked against measurements", "r²SCAN": 684.38, "RPBE": 684.39, "PBEsol": 684.5}, {"member": "bare Ir(111)", "note": "1s of F, bonded to Ir of the surface; its sort is unchecked against measurements", "r²SCAN": 681.85, "RPBE": 681.96, "PBEsol": 682.05}, {"member": "bare Pt(111)", "note": "1s of F, bonded to Pt of the surface; its sort is unchecked against measurements", "r²SCAN": 681.4, "RPBE": 681.5, "PBEsol": 681.57}], "agreement": {"margin": 0.1, "all methods": {"on_each_member's_sign": {"agree": 11, "disagree": 0}, "on_each_pair's_order": {"agree": 53, "disagree": 0, "too_close_to_tell": 2}}, "RPBE against r²SCAN": {"on_each_member's_sign": {"agree": 11, "disagree": 0}, "on_each_pair's_order": {"agree": 53, "disagree": 0, "too_close_to_tell": 2}, "mean_difference": 0.0127, "mean_absolute_difference_as_percent_of_the_mean_size": 0.0, "mean_absolute_difference_in_changes_between_members_as_percent_of_their_mean_size": 4.5}, "PBEsol against r²SCAN": {"on_each_member's_sign": {"agree": 11, "disagree": 0}, "on_each_pair's_order": {"agree": 53, "disagree": 0, "too_close_to_tell": 2}, "mean_difference": 0.116, "mean_absolute_difference_as_percent_of_the_mean_size": 0.0, "mean_absolute_difference_in_changes_between_members_as_percent_of_their_mean_size": 3.8}}}, {"quantity": "shift from free XeF2's F bonded to Xe, in eV", "methods_and_checks": ["Plane-wave PAW DFT in VASP 6.6.1, as the difference of total energies with and without a core hole, corrected on a surface for the hole's periodic images. Each functional takes the same structure, which r²SCAN+rVV10 in our DFT code relaxed, mostly from a learned potential's proposal. Each element's binding energies are tied to one measured line, so the functionals' agreement on their size shows little, and it's their changes between members that test them. The runs have a frozen core, and on our test molecules r²SCAN's 2p shifts of Al, Si, P and S were on average 6 to 7% larger than all-electron PySCF's, by up to 0.6 eV, and some metals' were off by as large a share or more. A small shift whose initial- and final-state parts nearly cancel can be off by a larger one. A member with unlike atoms of an element gives the sort that its note names. Unless the quantity names an element, that atom can be of another element from one member to the next, as the one that binds comes first. Outside metals each face has its own zero, its vacuum level, so a change of binding energy between faces includes that of their potentials, and spectra wouldn't show it as it stands. Members can differ in their site and coverage, and their own records have the known errors."], "members": [{"member": "bare Al(111)", "note": "1s of F, bonded to Al of the surface; counted from free XeF2's F bonded to Xe; its sort is unchecked against measurements", "r²SCAN": -3.46, "RPBE": -3.52, "PBEsol": -3.45}, {"member": "bare Co(0001)", "note": "1s of F, bonded to 3 Co of the surface; counted from free XeF2's F bonded to Xe; its sort is unchecked against measurements", "r²SCAN": -2.55, "RPBE": -2.73, "PBEsol": -2.5}, {"member": "bare Cu(111)", "note": "1s of F, bonded to 3 Cu of the surface; counted from free XeF2's F bonded to Xe; its sort is unchecked against measurements", "r²SCAN": -3.43, "RPBE": -3.59, "PBEsol": -3.39}, {"member": "bare Mo(110)", "note": "1s of F, bonded to 3 Mo of the surface; counted from free XeF2's F bonded to Xe; its sort is unchecked against measurements", "r²SCAN": -2.02, "RPBE": -2.2, "PBEsol": -1.97}, {"member": "bare Ru(0001)", "note": "1s of F, bonded to 3 Ru of the surface; counted from free XeF2's F bonded to Xe; its sort is unchecked against measurements", "r²SCAN": -3.14, "RPBE": -3.24, "PBEsol": -3.0}, {"member": "bare Rh(111)", "note": "1s of F, bonded to 3 Rh of the surface; counted from free XeF2's F bonded to Xe; its sort is unchecked against measurements", "r²SCAN": -3.48, "RPBE": -3.56, "PBEsol": -3.3}, {"member": "bare Pd(111)", "note": "1s of F, bonded to 3 Pd of the surface; counted from free XeF2's F bonded to Xe; its sort is unchecked against measurements", "r²SCAN": -4.03, "RPBE": -4.12, "PBEsol": -3.89}, {"member": "bare Ta(110)", "note": "1s of F, bonded to 3 Ta of the surface; counted from free XeF2's F bonded to Xe; its sort is unchecked against measurements", "r²SCAN": -1.05, "RPBE": -1.29, "PBEsol": -1.14}, {"member": "bare W(110)", "note": "1s of F, bonded to 2 W of the surface; counted from free XeF2's F bonded to Xe; its sort is unchecked against measurements", "r²SCAN": -2.04, "RPBE": -2.21, "PBEsol": -2.05}, {"member": "bare Ir(111)", "note": "1s of F, bonded to Ir of the surface; counted from free XeF2's F bonded to Xe; its sort is unchecked against measurements", "r²SCAN": -3.93, "RPBE": -3.96, "PBEsol": -3.77}, {"member": "bare Pt(111)", "note": "1s of F, bonded to Pt of the surface; counted from free XeF2's F bonded to Xe; its sort is unchecked against measurements", "r²SCAN": -4.15, "RPBE": -4.24, "PBEsol": -4.06}], "agreement": {"margin": 0.1, "all methods": {"on_each_member's_sign": {"agree": 11, "disagree": 0}, "on_each_pair's_order": {"agree": 50, "disagree": 0, "too_close_to_tell": 5}}, "RPBE against r²SCAN": {"on_each_member's_sign": {"agree": 11, "disagree": 0}, "on_each_pair's_order": {"agree": 50, "disagree": 0, "too_close_to_tell": 5}, "mean_difference": -0.125, "mean_absolute_difference_as_percent_of_the_mean_size": 4.1, "mean_absolute_difference_in_changes_between_members_as_percent_of_their_mean_size": 6.6}, "PBEsol against r²SCAN": {"on_each_member's_sign": {"agree": 11, "disagree": 0}, "on_each_pair's_order": {"agree": 50, "disagree": 0, "too_close_to_tell": 5}, "mean_difference": 0.0691, "mean_absolute_difference_as_percent_of_the_mean_size": 2.9, "mean_absolute_difference_in_changes_between_members_as_percent_of_their_mean_size": 8.5}}}, {"quantity": "Xe 3d5/2 binding energy from the Fermi level, in eV", "methods_and_checks": ["Plane-wave PAW DFT in VASP 6.6.1, as the difference of total energies with and without a core hole, corrected on a surface for the hole's periodic images. Each functional takes the same structure, which r²SCAN+rVV10 in our DFT code relaxed, mostly from a learned potential's proposal. Each element's binding energies are tied to one measured line, so the functionals' agreement on their size shows little, and it's their changes between members that test them. The runs have a frozen core, and on our test molecules r²SCAN's 2p shifts of Al, Si, P and S were on average 6 to 7% larger than all-electron PySCF's, by up to 0.6 eV, and some metals' were off by as large a share or more. A small shift whose initial- and final-state parts nearly cancel can be off by a larger one. A member with unlike atoms of an element gives the sort that its note names. Unless the quantity names an element, that atom can be of another element from one member to the next, as the one that binds comes first. Outside metals each face has its own zero, its vacuum level, so a change of binding energy between faces includes that of their potentials, and spectra wouldn't show it as it stands. Members can differ in their site and coverage, and their own records have the known errors."], "members": [{"member": "bare Al(111)", "note": "3d5/2 of Xe (which has no bond to the surface); its sort is unchecked against measurements", "r²SCAN": 670.25, "RPBE": 670.31, "PBEsol": 670.23}, {"member": "bare Co(0001)", "note": "3d5/2 of Xe (which has no bond to the surface); its sort is unchecked against measurements", "r²SCAN": 669.97, "RPBE": 670.09, "PBEsol": 669.9}, {"member": "bare Cu(111)", "note": "3d5/2 of Xe (which has no bond to the surface); its sort is unchecked against measurements", "r²SCAN": 670.04, "RPBE": 670.11, "PBEsol": 669.91}, {"member": "bare Mo(110)", "note": "3d5/2 of Xe, bonded to Mo of the surface; its sort is unchecked against measurements", "r²SCAN": 670.6, "RPBE": 670.6, "PBEsol": 670.43}, {"member": "bare Ru(0001)", "note": "3d5/2 of Xe, bonded to Ru of the surface; its sort is unchecked against measurements", "r²SCAN": 670.13, "RPBE": 670.14, "PBEsol": 669.98}, {"member": "bare Rh(111)", "note": "3d5/2 of Xe, bonded to Rh of the surface; its sort is unchecked against measurements", "r²SCAN": 669.86, "RPBE": 669.88, "PBEsol": 669.71}, {"member": "bare Pd(111)", "note": "3d5/2 of Xe, bonded to Pd of the surface; its sort is unchecked against measurements", "r²SCAN": 669.62, "RPBE": 669.67, "PBEsol": 669.47}, {"member": "bare Ta(110)", "note": "3d5/2 of Xe (which has no bond to the surface); its sort is unchecked against measurements", "r²SCAN": 670.35, "RPBE": 670.41, "PBEsol": 670.26}, {"member": "bare W(110)", "note": "3d5/2 of Xe, bonded to W of the surface; its sort is unchecked against measurements", "r²SCAN": 670.2, "RPBE": 670.25, "PBEsol": 670.11}, {"member": "bare Ir(111)", "note": "3d5/2 of Xe, bonded to Ir of the surface; its sort is unchecked against measurements", "r²SCAN": 669.07, "RPBE": 669.16, "PBEsol": 669.03}, {"member": "bare Pt(111)", "note": "3d5/2 of Xe, bonded to Pt of the surface; its sort is unchecked against measurements", "r²SCAN": 668.7, "RPBE": 668.82, "PBEsol": 668.69}], "agreement": {"margin": 0.1, "all methods": {"on_each_member's_sign": {"agree": 11, "disagree": 0}, "on_each_pair's_order": {"agree": 49, "disagree": 0, "too_close_to_tell": 6}}, "RPBE against r²SCAN": {"on_each_member's_sign": {"agree": 11, "disagree": 0}, "on_each_pair's_order": {"agree": 49, "disagree": 0, "too_close_to_tell": 6}, "mean_difference": 0.0591, "mean_absolute_difference_as_percent_of_the_mean_size": 0.0, "mean_absolute_difference_in_changes_between_members_as_percent_of_their_mean_size": 7.5}, "PBEsol against r²SCAN": {"on_each_member's_sign": {"agree": 11, "disagree": 0}, "on_each_pair's_order": {"agree": 49, "disagree": 0, "too_close_to_tell": 6}, "mean_difference": -0.0973, "mean_absolute_difference_as_percent_of_the_mean_size": 0.0, "mean_absolute_difference_in_changes_between_members_as_percent_of_their_mean_size": 10.7}}}, {"quantity": "shift from free XeF2's Xe bonded to 2 F, in eV", "methods_and_checks": ["Plane-wave PAW DFT in VASP 6.6.1, as the difference of total energies with and without a core hole, corrected on a surface for the hole's periodic images. Each functional takes the same structure, which r²SCAN+rVV10 in our DFT code relaxed, mostly from a learned potential's proposal. Each element's binding energies are tied to one measured line, so the functionals' agreement on their size shows little, and it's their changes between members that test them. The runs have a frozen core, and on our test molecules r²SCAN's 2p shifts of Al, Si, P and S were on average 6 to 7% larger than all-electron PySCF's, by up to 0.6 eV, and some metals' were off by as large a share or more. A small shift whose initial- and final-state parts nearly cancel can be off by a larger one. A member with unlike atoms of an element gives the sort that its note names. Unless the quantity names an element, that atom can be of another element from one member to the next, as the one that binds comes first. Outside metals each face has its own zero, its vacuum level, so a change of binding energy between faces includes that of their potentials, and spectra wouldn't show it as it stands. Members can differ in their site and coverage, and their own records have the known errors."], "members": [{"member": "bare Al(111)", "note": "3d5/2 of Xe (which has no bond to the surface); counted from free XeF2's Xe bonded to 2 F; its sort is unchecked against measurements", "r²SCAN": -5.3, "RPBE": -5.19, "PBEsol": -5.15}, {"member": "bare Co(0001)", "note": "3d5/2 of Xe (which has no bond to the surface); counted from free XeF2's Xe bonded to 2 F; its sort is unchecked against measurements", "r²SCAN": -4.63, "RPBE": -4.59, "PBEsol": -4.47}, {"member": "bare Cu(111)", "note": "3d5/2 of Xe (which has no bond to the surface); counted from free XeF2's Xe bonded to 2 F; its sort is unchecked against measurements", "r²SCAN": -4.73, "RPBE": -4.75, "PBEsol": -4.64}, {"member": "bare Mo(110)", "note": "3d5/2 of Xe, bonded to Mo of the surface; counted from free XeF2's Xe bonded to 2 F; its sort is unchecked against measurements", "r²SCAN": -4.39, "RPBE": -4.43, "PBEsol": -4.3}, {"member": "bare Ru(0001)", "note": "3d5/2 of Xe, bonded to Ru of the surface; counted from free XeF2's Xe bonded to 2 F; its sort is unchecked against measurements", "r²SCAN": -4.44, "RPBE": -4.46, "PBEsol": -4.32}, {"member": "bare Rh(111)", "note": "3d5/2 of Xe, bonded to Rh of the surface; counted from free XeF2's Xe bonded to 2 F; its sort is unchecked against measurements", "r²SCAN": -4.63, "RPBE": -4.62, "PBEsol": -4.48}, {"member": "bare Pd(111)", "note": "3d5/2 of Xe, bonded to Pd of the surface; counted from free XeF2's Xe bonded to 2 F; its sort is unchecked against measurements", "r²SCAN": -4.72, "RPBE": -4.72, "PBEsol": -4.61}, {"member": "bare Ta(110)", "note": "3d5/2 of Xe (which has no bond to the surface); counted from free XeF2's Xe bonded to 2 F; its sort is unchecked against measurements", "r²SCAN": -4.38, "RPBE": -4.4, "PBEsol": -4.34}, {"member": "bare W(110)", "note": "3d5/2 of Xe, bonded to W of the surface; counted from free XeF2's Xe bonded to 2 F; its sort is unchecked against measurements", "r²SCAN": -4.51, "RPBE": -4.53, "PBEsol": -4.45}, {"member": "bare Ir(111)", "note": "3d5/2 of Xe, bonded to Ir of the surface; counted from free XeF2's Xe bonded to 2 F; its sort is unchecked against measurements", "r²SCAN": -4.98, "RPBE": -4.95, "PBEsol": -4.8}, {"member": "bare Pt(111)", "note": "3d5/2 of Xe, bonded to Pt of the surface; counted from free XeF2's Xe bonded to 2 F; its sort is unchecked against measurements", "r²SCAN": -5.13, "RPBE": -5.12, "PBEsol": -4.96}], "agreement": {"margin": 0.1, "all methods": {"on_each_member's_sign": {"agree": 11, "disagree": 0}, "on_each_pair's_order": {"agree": 41, "disagree": 0, "too_close_to_tell": 14}}, "RPBE against r²SCAN": {"on_each_member's_sign": {"agree": 11, "disagree": 0}, "on_each_pair's_order": {"agree": 41, "disagree": 0, "too_close_to_tell": 14}, "mean_difference": 0.00727, "mean_absolute_difference_as_percent_of_the_mean_size": 0.6, "mean_absolute_difference_in_changes_between_members_as_percent_of_their_mean_size": 12.7}, "PBEsol against r²SCAN": {"on_each_member's_sign": {"agree": 11, "disagree": 0}, "on_each_pair's_order": {"agree": 43, "disagree": 0, "too_close_to_tell": 12}, "mean_difference": 0.12, "mean_absolute_difference_as_percent_of_the_mean_size": 2.5, "mean_absolute_difference_in_changes_between_members_as_percent_of_their_mean_size": 15.6}}}, {"quantity": "shift from the substrate's own line, of a surface atom that the species has changed, in eV", "methods_and_checks": ["Plane-wave PAW DFT in VASP 6.6.1, as the difference of total energies with and without a core hole, corrected on a surface for the hole's periodic images. Each functional takes the same structure, which r²SCAN+rVV10 in our DFT code relaxed, mostly from a learned potential's proposal. Each element's binding energies are tied to one measured line, so the functionals' agreement on their size shows little, and it's their changes between members that test them. The runs have a frozen core, and on our test molecules r²SCAN's 2p shifts of Al, Si, P and S were on average 6 to 7% larger than all-electron PySCF's, by up to 0.6 eV, and some metals' were off by as large a share or more. A small shift whose initial- and final-state parts nearly cancel can be off by a larger one. A member with unlike atoms of an element gives the sort that its note names. Unless the quantity names an element, that atom can be of another element from one member to the next, as the one that binds comes first. Outside metals each face has its own zero, its vacuum level, so a change of binding energy between faces includes that of their potentials, and spectra wouldn't show it as it stands. Members can differ in their site and coverage, and their own records have the known errors."], "members": [{"member": "bare Al(111)", "note": "2p3/2 of surface Al bonded to 6 Al, and to F of the species; its sort is unchecked against measurements", "r²SCAN": 0.29, "RPBE": 0.32, "PBEsol": 0.3}, {"member": "bare Co(0001)", "note": "2p3/2 of surface Co bonded to 9 Co, and to F of the species; its own record has a doubt; its sort is unchecked against measurements", "r²SCAN": -0.11, "RPBE": -0.19, "PBEsol": -0.2}, {"member": "bare Cu(111)", "note": "2p3/2 of surface Cu bonded to 9 Cu, and to F of the species; its sort is unchecked against measurements", "r²SCAN": -0.43, "RPBE": -0.44, "PBEsol": -0.44}, {"member": "bare Mo(110)", "note": "3d5/2 of surface Mo bonded to 10 Mo, and to F of the species; its sort is unchecked against measurements", "r²SCAN": -0.1, "RPBE": -0.12, "PBEsol": -0.11}, {"member": "bare Ru(0001)", "note": "3d5/2 of surface Ru bonded to 9 Ru, and to F of the species; its sort is unchecked against measurements", "r²SCAN": -0.29, "RPBE": -0.29, "PBEsol": -0.26}, {"member": "bare Rh(111)", "note": "3d5/2 of surface Rh bonded to 9 Rh, and to F of the species; its sort is unchecked against measurements", "r²SCAN": -0.39, "RPBE": -0.4, "PBEsol": -0.38}, {"member": "bare Pd(111)", "note": "3d5/2 of surface Pd bonded to 9 Pd, and to F of the species; its sort is unchecked against measurements", "r²SCAN": -0.28, "RPBE": -0.29, "PBEsol": -0.29}, {"member": "bare Ta(110)", "note": "4f7/2 of surface Ta bonded to 10 Ta, and to 2 F of the species; its sort is unchecked against measurements", "r²SCAN": 0.87, "RPBE": 0.82, "PBEsol": 0.83}, {"member": "bare W(110)", "note": "4f7/2 of surface W bonded to 10 W, and to F of the species; its sort is unchecked against measurements", "r²SCAN": 0.01, "RPBE": 0.01, "PBEsol": 0.02}, {"member": "bare Ir(111)", "note": "4f7/2 of surface Ir bonded to 9 Ir, and to F of the species; its sort is unchecked against measurements", "r²SCAN": 0.1, "RPBE": 0.1, "PBEsol": 0.11}, {"member": "bare Pt(111)", "note": "4f7/2 of surface Pt bonded to 9 Pt, and to F of the species; its sort is unchecked against measurements", "r²SCAN": 0.43, "RPBE": 0.35, "PBEsol": 0.34}], "agreement": {"margin": 0.1, "all methods": {"on_each_member's_sign": {"agree": 8, "disagree": 0, "too_close_to_tell": 3}, "on_each_pair's_order": {"agree": 46, "disagree": 0, "too_close_to_tell": 9}}, "RPBE against r²SCAN": {"on_each_member's_sign": {"agree": 8, "disagree": 0, "too_close_to_tell": 3}, "on_each_pair's_order": {"agree": 47, "disagree": 0, "too_close_to_tell": 8}, "mean_difference": -0.0209, "mean_absolute_difference_as_percent_of_the_mean_size": 8.8, "mean_absolute_difference_in_changes_between_members_as_percent_of_their_mean_size": 8.5}, "PBEsol against r²SCAN": {"on_each_member's_sign": {"agree": 8, "disagree": 0, "too_close_to_tell": 3}, "on_each_pair's_order": {"agree": 46, "disagree": 0, "too_close_to_tell": 9}, "mean_difference": -0.0164, "mean_absolute_difference_as_percent_of_the_mean_size": 9.7, "mean_absolute_difference_in_changes_between_members_as_percent_of_their_mean_size": 9.8}}}]}